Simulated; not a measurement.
{"formula": "Sr4O3F2", "space_group": "C2/m", "property": "relaxed structure and formation energy", "method": {"name": "r²SCAN", "program": "dft", "known_error": "On oxides and halides in our tests, it missed measured formation enthalpies by 0.07 eV per atom and volumes by 1% on average. Its competing phases and elements may have used one too. Put on one zero, their energies agreed within 0.13 meV per atom in nine of ten, but about one magnetic run in fifty ended in another state."}, "notes": ["A learned potential took the relaxation's first steps, and DFT finished it. No distortion of lower symmetry was looked for, except any that an order of spins or orbitals brings, so the crystal may be unstable against one.", "The hull is built from a list of measured and predicted phases of these elements, in the same method. Most of those were relaxed by a learned potential and then loosely by DFT, which in a few left the potential's cell as it was.", "A label such as Sr1 counts that element's sites, in the structure's order.", "The formation energy is relative to fcc Sr (ferromagnetic in r²SCAN, unlike the real metal; the moments lower that metal by about 8 meV per Sr atom), O₂ molecules and F₂ molecules.", "Our list of phases has no other structure of this formula, so none was compared.", "The gap in r²SCAN is typically 20 to 30% too narrow, by our tests."], "structure": {"cell": {"a": 12.256, "b": 3.626, "c": 9.265, "beta": 124.14}, "sites": [["Sr", "4i", 0.2321, 0, 0.2953], ["Sr", "4i", 0.4093, 0, 0.1099], ["O", "2a", 0, 0, 0], ["O", "4i", 0.2007, 0, 0.8166], ["F", "4i", 0.3634, 0, 0.62]], "relaxed_in": "r²SCAN", "before_relaxation": {"source": "a calculated one from the Alexandria database", "space_group": "C2/m", "cell": {"a": 12.359, "b": 3.648, "c": 9.352, "beta": 123.83}, "sites": [["Sr", "4i", 0.2317, 0, 0.2953], ["Sr", "4i", 0.4081, 0, 0.1097], ["O", "2a", 0, 0, 0], ["O", "4i", 0.2021, 0, 0.8173], ["F", "4i", 0.3653, 0, 0.6198]]}}, "values": {"formation_energy_eV_per_atom": -3.316, "energy_above_hull_meV_per_atom": 81, "cohesive_energy_eV_per_atom": 5.26, "band_gap_eV": 3.83, "gap_is_direct": true, "least_direct_gap_eV": 3.83, "density_g_per_cm3": 4.25, "volume_Å3_per_atom": 18.93, "magnetic_order": "none", "dimensions_of_bonding": 3, "is_polar": false, "nearest_neighbours_Å": {"Sr–O": 2.45, "Sr–F": 2.49}, "neighbours": {"Sr1": "3 O (2 at 2.45 and 1 at 2.62 Å) and 3 F (1 at 2.49 and 2 at 2.51 Å) [SrO₃F₃ octahedron, angles 74 to 112°]", "Sr2": "5 O (1 at 2.47, 2 at 2.57 and 2 at 2.61 Å) and 1 F at 2.49 Å [SrO₅F octahedron, angles 85 to 101°]", "O1": "6 Sr (4 at 2.61 and 2 at 2.62 Å)", "O2": "5 Sr (2 at 2.45, 1 at 2.47 and 2 at 2.57 Å)", "F": "4 Sr (2 at 2.49 and 2 at 2.51 Å)"}, "shortest_distances_of_other_pairs_Å": {"Sr–Sr": 3.44}, "lowest_mixture_of_other_formulas": [{"formula": "SrO", "space_group": "Fm-3m", "share_of_atoms": 0.667, "formation_energy_eV_per_atom": -2.976, "structure_is_from": "the Materials Project"}, {"formula": "SrF2", "space_group": "Fm-3m", "share_of_atoms": 0.333, "formation_energy_eV_per_atom": -4.24, "structure_is_from": "the Materials Project"}], "energy_above_that_mixture_meV_per_atom": 81}, "notes_on_the_results": {"notes": ["Through its 3 O and 3 F, Sr1 shares edges with 9 Sr, and corners with 4 Sr (Sr–F/O–Sr 144 to 180°). Through its 5 O and 1 F, Sr2 shares edges with 10 Sr, and corners with 5 Sr (Sr–F/O–Sr 144 to 180°).", "No moments survive from a start with parallel spins.", "The band gap is direct, at Γ. The valence bands are as high at the zone-boundary point k = (0, 0, 0.5), to within 0.01 eV. Here k is in the reciprocal axes of the conventional cell."]}, "run_times": {"relaxation_and_ground_state": ["The learned potential PET-MAD, first guess at the structure, which DFT may not use (9 atoms): 9 s on 4 vCPUs (AMD EPYC).", "r²SCAN single point, 2 runs (9 atoms): 14 s (81 k-points, spin-polarised) and 17 s (240 k-points) on 4 vCPUs (AMD EPYC).", "r²SCAN relaxation (9 atoms, 81 k-points, 5 steps): 16 s on 4 vCPUs (AMD EPYC).", "r²SCAN single point with band energies, 2 runs (9 atoms, 81 k-points): 9 s (bands at 11 k-points) and 19 s (bands at 115 k-points) on 4 vCPUs (AMD EPYC).", "Together these used 5.6 vCPU-minutes."]}}